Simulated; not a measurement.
{"formula": "Ag6NbF12", "space_group": "R-3", "property": "relaxed structure and formation energy", "method": {"name": "r²SCAN", "program": "dft", "known_error": "On oxides and halides in our tests, it missed measured formation enthalpies by 0.07 eV per atom and volumes by 1% on average. Its competing phases and elements may have used any of our builds. Put on one zero, their energies agreed within 0.13 meV per atom in nine of ten, but about one magnetic run in fifty ended in another state."}, "notes": ["A learned potential took the relaxation's first steps, and DFT finished it. No distortion of lower symmetry was looked for, except any that an order of spins or orbitals brings, so the crystal may be unstable against one.", "The hull is built from a list of measured and predicted phases of these elements, in the same method. Most of those were relaxed by a learned potential and then loosely by DFT, which in a few left the potential's cell as it was.", "In our tests the cohesive energies of 22 transition metals missed by 0.4 eV per atom on average, and a compound carries its elements' errors in proportion.", "The states at the Fermi level are averaged over about 0.1 eV.", "A label such as F1 counts that element's sites, in the structure's order.", "The formation energy is relative to fcc Ag, bcc Nb and F₂ molecules.", "Our list of phases has no other structure of this formula, so none was compared.", "Without a U, r²SCAN can turn an insulating oxide or halide with moments into a metal.", "r²SCAN can give a metal moments that are too large, or that the real one lacks, and can choose the wrong order."], "caution": "Some of these results are doubtful; see the notes after them.", "values": {"formation_energy_eV_per_atom": -1.866, "energy_above_hull_meV_per_atom": 39, "cohesive_energy_eV_per_atom": 3.67, "band_gap_eV": 0.0, "states_at_fermi_level_per_eV_per_atom": 0.35, "unenhanced_sommerfeld_coefficient_mJ_per_K2_per_mol_of_atoms": 0.84, "density_g_per_cm3": 5.34, "volume_Å3_per_atom": 15.85, "magnetic_order": "ferromagnetic", "kind_of_order_is_decided_in_this_method": false, "net_moment_μB_per_formula_unit": 1.0, "dimensions_of_bonding": 3, "is_polar": false, "nearest_neighbours_Å": {"Nb–F": 1.91, "Ag–F": 2.21}, "neighbours": {"Ag": "7 F at 2.21 to 2.91 Å", "Nb": "6 F at 1.91 Å [NbF₆ octahedron]", "F1": "4 Ag (1 at 2.21, 1 at 2.22 and 2 at 2.44 Å)", "F2": "1 Nb at 1.91 Å and 3 Ag (1 at 2.65, 1 at 2.89 and 1 at 2.91 Å)"}, "shortest_distances_of_other_pairs_Å": {"Ag–Ag": 3.57, "Ag–Nb": 3.91}, "lowest_mixture_of_other_formulas": [{"formula": "AgNbF6", "space_group": "P4_2/mcm", "share_of_atoms": 0.421, "formation_energy_eV_per_atom": -2.86, "structure_is_from": "the Materials Project"}, {"formula": "Ag3F4", "space_group": "I-42d", "share_of_atoms": 0.368, "formation_energy_eV_per_atom": -1.241, "structure_is_by_analogy": true}, {"formula": "AgF", "space_group": "P6_3/mmc", "share_of_atoms": 0.21, "formation_energy_eV_per_atom": -1.159, "structure_is_from": "our own calculations"}], "energy_above_that_mixture_meV_per_atom": 39}, "structure": {"cell": {"a": 10.246, "c": 9.938}, "sites": [["Ag", "18f", 0.0298, 0.2395, 0.6383], ["Nb", "3a", 0, 0, 0], ["F", "18f", 0.0146, 0.2304, 0.3933], ["F", "18f", 0.057, 0.1732, 0.8903]], "relaxed_in": "r²SCAN", "before_relaxation": {"source": "a calculated one from the Alexandria database", "space_group": "R-3", "cell": {"a": 10.489, "c": 10.213}, "sites": [["Ag", "18f", 0.0263, 0.2382, 0.6368], ["Nb", "3a", 0, 0, 0], ["F", "18f", 0.0114, 0.2274, 0.391], ["F", "18f", 0.0388, 0.1674, 0.8909]]}}, "notes_on_the_results": {"notes": ["Through its 7 F, Ag shares edges with 8 Ag and 1 Nb, and corners with 2 Ag and 1 Nb. Through its 6 F, Nb shares edges with 6 Ag, and corners with 6 Ag.", "The AgF in the mixture lies 20 meV per atom below a measured form, which is in space group Fm-3m (COD 9008598).", "The magnetic order is undecided, since a rougher run with opposed spins, which are slight within the atomic spheres, ended near or below parallel spins and wasn't followed up.", "Any gap is under 0.05 eV. Its Fermi level lies about 0.2 eV below a gap of about 1.6 eV, with 1 hole between them for every 19 atoms."]}, "run_times": {"relaxation_and_ground_state": ["The learned potential PET-MAD, first guess at the structure, which DFT may not use (19 atoms): 14 s on 4 vCPUs (AMD EPYC).", "r²SCAN single point, 2 runs (19 atoms): 10 s (100 k-points, light settings) and 19 s (54 k-points, spin-polarised) on 4 vCPUs (AMD EPYC).", "r²SCAN single point, 7 runs (spin-polarised, light settings): from 8 s to 35 s (both of those: 19 atoms, 100 k-points) on 16 vCPUs (AMD EPYC), summing to 1.8 min.", "r²SCAN relaxation, 3 runs (19 atoms): from 25 s (320 k-points, 5 steps) to 39 s (320 k-points, spin-polarised, 2 steps) on 16 vCPUs (AMD EPYC), summing to 99 s.", "r²SCAN single point with band energies, 2 runs (19 atoms, 320 k-points, spin-polarised): 22 s (bands at 3 k-points) and 92 s (bands at 138 k-points) on 16 vCPUs.", "Together these used 89 vCPU-minutes."]}}